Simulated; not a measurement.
{"guest": "Ru", "face": "C49-TiSi₂(021)", "about": "Ru in place of Ti, from the face inwards. That bears on whether it gathers at the face of a growing film of TiSi2, or is buried in it. The face was cut from the crystal with a = 3.54, b = 13.59, c = 3.57 Å, with Si outermost. By rev-vdW-DF2's static energies this ending would take up more Si even at the film's Si-poor limit, so the real face would probably be partly covered.", "method": "Plane-wave PAW DFT in VASP 6.6.1, with its usual datasets at 450 eV. rev-vdW-DF2 made the structures, from the proposals of the learned potential PET-MAD. RPBE, BEEF-vdW and r²SCAN+rVV10 are single points on those, with all lengths scaled to each one's own lattice. The face is an ideal one, in a small cell with no other defect, and energies are electronic unless they say otherwise. The slab is Ti24Si48, 11.8 Å thick with its lowest 24 atoms held, in a cell of 0.81 nm² by 25.3 Å. Its k-mesh is 2×2 shifted for structures and 4×4 shifted for energies, which are extrapolated from a Gaussian smearing of 0.2 eV, and have a dipole correction. The slab's runs have no spin, and each state was tested for a magnet from one start in rev-vdW-DF2. Against rev-vdW-DF2's, lengths are +0.8% in RPBE, -0.1% in BEEF-vdW, -0.4% in r²SCAN+rVV10. The guest is counted from solid Ru, and the atom that it replaces from solid Ti, which needn't be in equilibrium with this compound.", "search": "One Ti atom was replaced in each of 4 of its planes. At each site, PET-MAD relaxed 32 starts up to 1.5 Å off the site, and DFT the lowest one or two that stayed within 2.4 Å of it and left the other atoms on theirs. Any structure in which whole planes of the film had slid was set aside, even if lower, since these values are for the unfaulted film. The guest may be lower between the atoms, on top of the face, or where a neighbour has filled the site, none of which is sought here, and nor is any barrier.", "known_errors": ["Our check against measurements, mostly quoted ones, had only lone atoms in pure metals, with no halogen and only two on a lattice site. It added the interstitials' zero-point energies. For the deepest H's energy against the enthalpy of solution in the bulk, in 14 cases (H), rev-vdW-DF2 was off by a mean 0.11 eV (24% of their mean size), and by 21% in the changes between them, which met our mark. The first figure is 42% in RPBE, 52% in BEEF-vdW and 23% in r²SCAN+rVV10. For the face's state against the deepest, beside the enthalpy of segregation, in 15 cases (C, S, Si and H), rev-vdW-DF2 was off by a mean 0.29 eV (23% of their mean size), and by 56% in the changes between them, which missed our mark. The first figure is 25% in RPBE, 25% in BEEF-vdW and 30% in r²SCAN+rVV10. Those on a lattice site were off by 0.70 eV (50%) and 0.75 eV (79%), against measurements that we had marked beforehand as weak.", "In random samples, the differences between a case's states and tops moved by a mean 0.01 eV (1% of their mean size) and at most 0.10 eV, in 174 cases, with two more k-points each way in rev-vdW-DF2. Lone atoms' formation energies then moved by a mean 0.01 eV (1% of their mean size) and at most 0.14 eV, in 171 cases. The Bader charges' grid wasn't tested.", "Our DFT code, a second code with its own datasets, differed on the energies between states and tops by a mean 0.02 eV (1% of their mean size) and at most 0.14 eV, in 122 cases, and in r²SCAN+rVV10 by a mean 0.02 eV (1% of their mean size) and at most 0.15 eV, in 122 cases. It didn't repeat the formation energies.", "On lattice sites, a larger slab moved those differences in rev-vdW-DF2 by a mean 0.11 eV (13% of their mean size) and at most 0.53 eV, in 18 cases, and the formation energies by a mean 0.09 eV (5% of their mean size) and at most 0.59 eV, in 20 cases.", "Between the atoms, a larger slab moved those differences in rev-vdW-DF2 by a mean 0.08 eV (4% of their mean size) and at most 0.37 eV, in 9 cases, and the formation energies by a mean 0.05 eV (4% of their mean size) and at most 0.20 eV, in 9 cases.", "With three times the starts, on the same potential, 1 of 119 states and 1 of 15 tops were new or over 0.05 eV lower."], "sites": [{"site_under_the_outermost_atoms_Å": 1.0, "the_guest_lies": "in the site", "formation_energy_eV": {"rev-vdW-DF2": 0.51, "RPBE": 0.35, "BEEF-vdW": 0.37, "r²SCAN+rVV10": 0.45, "range": "0.16 eV, 38% of their mean size", "signs": "agree"}, "energy_over_that_at_4.5_Å_eV": {"rev-vdW-DF2": -1.28, "RPBE": -1.28, "BEEF-vdW": -1.29, "r²SCAN+rVV10": -1.42, "range": "0.14 eV, 11% of their mean size", "signs": "agree"}, "in_rev-vdW-DF2": {"move_off_the_site_Å": 0.39, "height_over_the_clean_face's_outermost_atoms_Å": -1.41, "nearest_neighbours_Å": {"Si": [2.37, 2.48, 2.48, 2.52, 2.52, 2.57, 2.65, 2.65]}, "bader_charge_e": -0.8, "largest_move_of_a_film_atom_Å": 0.36, "it_and_its_neighbours_Å": "Ru 0.00 0.00 -1.41; Si -0.69 0.48 -3.63; Si 2.26 0.54 -2.28; Si 0.29 -2.31 -2.28; Si -0.36 2.44 -1.91; Si -2.41 -0.53 -1.90; Si -1.94 1.34 -0.38; Si 0.48 -2.14 0.09; Si 2.17 0.30 0.09"}}, {"site_under_the_outermost_atoms_Å": 1.3, "the_guest_lies": "in the site", "formation_energy_eV": {"rev-vdW-DF2": 1.13, "RPBE": 0.98, "BEEF-vdW": 0.99, "r²SCAN+rVV10": 1.18, "range": "0.20 eV, 19% of their mean size", "signs": "agree"}, "energy_over_that_at_4.5_Å_eV": {"rev-vdW-DF2": -0.66, "RPBE": -0.64, "BEEF-vdW": -0.66, "r²SCAN+rVV10": -0.69, "range": "0.05 eV, 8% of their mean size", "signs": "agree"}, "in_rev-vdW-DF2": {"move_off_the_site_Å": 0.33, "height_over_the_clean_face's_outermost_atoms_Å": -1.57, "nearest_neighbours_Å": {"Si": [2.39, 2.39, 2.49, 2.67, 2.67, 2.7, 2.7, 2.8, 2.8]}, "bader_charge_e": -0.74, "largest_move_of_a_film_atom_Å": 0.32, "it_and_its_neighbours_Å": "Ru 0.00 0.00 -1.57; Si -0.84 -1.60 -3.13; Si 1.20 1.36 -3.13; Si 2.04 -1.41 -1.84; Si 2.28 0.55 -0.29; Si 0.29 -2.33 -0.29; Si -0.36 2.15 0.01; Si -2.14 -0.42 0.01; Si -0.68 2.62 -2.29; Si -2.69 -0.29 -2.29"}}, {"site_under_the_outermost_atoms_Å": 4.2, "the_guest_lies": "in the site", "formation_energy_eV": {"rev-vdW-DF2": 1.72, "RPBE": 1.57, "BEEF-vdW": 1.6, "r²SCAN+rVV10": 1.81, "range": "0.24 eV, 14% of their mean size", "signs": "agree"}, "energy_over_that_at_4.5_Å_eV": {"rev-vdW-DF2": -0.07, "RPBE": -0.06, "BEEF-vdW": -0.06, "r²SCAN+rVV10": -0.06, "range": "0.01 eV, of values near zero", "signs": "agree"}, "in_rev-vdW-DF2": {"move_off_the_site_Å": 0.2, "height_over_the_clean_face's_outermost_atoms_Å": -4.3, "nearest_neighbours_Å": {"Si": [2.54, 2.56, 2.56, 2.56, 2.56, 2.57, 2.57, 2.59]}, "bader_charge_e": -0.66, "largest_move_of_a_film_atom_Å": 0.14, "it_and_its_neighbours_Å": "Ru 0.00 0.00 -4.30; Si -0.65 0.45 -6.72; Si -2.37 -0.54 -5.11; Si -0.33 2.41 -5.11; Si 0.28 -2.31 -5.39; Si 2.26 0.56 -5.39; Si -1.01 -1.40 -2.39; Si 0.96 1.44 -2.39; Si -2.03 1.40 -3.49"}}, {"site_under_the_outermost_atoms_Å": 4.5, "the_guest_lies": "in the site", "formation_energy_eV": {"rev-vdW-DF2": 1.79, "RPBE": 1.62, "BEEF-vdW": 1.65, "r²SCAN+rVV10": 1.87, "range": "0.25 eV, 14% of their mean size", "signs": "agree"}, "in_rev-vdW-DF2": {"move_off_the_site_Å": 0.2, "height_over_the_clean_face's_outermost_atoms_Å": -4.46, "nearest_neighbours_Å": {"Si": [2.5, 2.54, 2.54, 2.56, 2.56, 2.63, 2.63, 2.7, 2.98, 2.98]}, "bader_charge_e": -0.65, "largest_move_of_a_film_atom_Å": 0.11, "it_and_its_neighbours_Å": "Ru 0.00 0.00 -4.46; Si 1.99 -1.37 -5.11; Si -0.94 -1.47 -6.31; Si 1.05 1.40 -6.31; Si 0.26 -2.36 -3.51; Si 2.30 0.59 -3.51; Si -2.19 -0.55 -3.12; Si -0.26 2.25 -3.13; Si 0.54 -0.37 -1.84; Si -2.80 -0.21 -5.46; Si -0.79 2.70 -5.46"}}], "run_times": ["rev-vdW-DF2 single points on a crystal at several volumes in VASP, 3 runs (2 to 6 atoms): 370 to 1,139 s each on 16 vCPUs (AMD EPYC).", "RPBE single points on a crystal at several volumes in VASP, 3 runs (2 to 6 atoms): 45 to 303 s each on 16 vCPUs (AMD EPYC, Intel Xeon).", "BEEF-vdW single points on a crystal at several volumes in VASP, 3 runs (2 to 6 atoms): 384 to 1,017 s each on 16 vCPUs (AMD EPYC).", "r²SCAN+rVV10 single points on a crystal at several volumes in VASP, 3 runs (2 to 6 atoms): 132 to 1,072 s each on 16 vCPUs (AMD EPYC).", "a search with the learned potential PET-MAD, 5 runs (72 atoms): 45 to 87 s each on 16 vCPUs (AMD EPYC).", "rev-vdW-DF2 relaxation of a slab in VASP, with the learned potential PET-MAD choosing the steps, 6 runs (72 atoms): 470 to 2,028 s each on 16 vCPUs (AMD EPYC, Intel Xeon).", "rev-vdW-DF2 single point on a slab in VASP, with Bader's charges by critic2, 5 runs (72 atoms): 624 to 938 s each on 16 vCPUs (AMD EPYC, Intel Xeon).", "RPBE, BEEF-vdW and r²SCAN+rVV10 single points on a slab in VASP, 5 runs (72 atoms): 2,913 to 4,184 s each on 16 vCPUs (AMD EPYC, Intel Xeon).", "rev-vdW-DF2 test for spin in VASP, 5 runs (72 atoms): 838 to 1,037 s each on 16 vCPUs (AMD EPYC, Intel Xeon)."]}